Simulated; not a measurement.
{"formula": "Ca2P2Se6", "space_group": "R-3", "property": "spin–orbit splittings at the band edges", "method": {"name": "r²SCAN with spin–orbit coupling", "program": "dft", "known_error": "In our tests on 11 semiconductors with no atom heavier than tellurium, r²SCAN's split-off energies were typically 5% under the measured ones (in Carrier and Wei, arXiv:cond-mat/0403409), while its gaps are usually too narrow, and its spin splittings have had only one test against measurement (Sakano et al., arXiv:1205.3005)."}, "notes": ["The bands, and so the gap, were made self-consistent with spin–orbit coupling, with no atom moved.", "The crystal has an inversion, which with time reversal keeps every level twofold, so no band's spins are split.", "Coordinates of k are in the reciprocal axes of the conventional cell.", "The remaining notes are on the crystal's structure and ground state.", "The gap in r²SCAN+rVV10 is typically 20 to 30% too narrow, by our tests."], "values": {"r²SCAN_gap_without_the_coupling_eV": 2.67, "r²SCAN_gap_with_the_coupling_eV": 2.65, "valence_top_at": "near k = (0.6, −0.36, 1.08)", "conduction_bottom_at": "near k = (0.33, 0.31, 0.49)", "valence_spin_splitting_meV": 0, "valence_spin_splitting_coefficient_α_eV_Å": 0, "conduction_spin_splitting_meV": 0, "conduction_spin_splitting_coefficient_α_eV_Å": 0}, "structure": {"cell": {"a": 6.786, "c": 20.154}, "sites": [["Ca", "6c", 0, 0, 0.1834], ["P", "6c", 0, 0, 0.4445], ["Se", "18f", 0.0032, 0.3834, 0.2541]], "relaxed_in": "r²SCAN+rVV10", "starting_structure": "a guess, made by putting other elements into another crystal's structure, and relaxing or resizing it with learned potentials"}, "ground_state": {"method": "r²SCAN+rVV10", "program": "dft", "energy_above_hull_meV_per_atom": 47, "magnetic_order": "none"}, "notes_on_the_results": {"notes": ["Without the coupling, neither edge is a threefold level that lies clear of the other bands, so no split-off energy is given.", "The remaining notes are on the crystal's structure and ground state.", "The crystal lies 47 meV per atom above another structure of this formula, a measured one (COD 1536182) in space group P2_1/c."]}, "run_times": {"this_property": ["r²SCAN single point, 2 runs (10 atoms): 7 s (50 k-points) and 15 s (196 k-points) on 4 vCPUs (AMD EPYC).", "r²SCAN single point with band energies, 4 runs (10 atoms, 50 k-points): from 13 s to 16 s (both of those: bands at 38 k-points) on 4 vCPUs (AMD EPYC), summing to 57 s.", "r²SCAN+SOC single point with band energies (10 atoms, 50 k-points, with a search for the band edges over many further k-points): 10 s on 16 vCPUs (AMD EPYC).", "Together these used 7.9 vCPU-minutes."]}}